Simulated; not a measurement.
{"formula": "HfTi4Se10", "space_group": "P-3m1", "property": "band gap", "method": {"name": "HSE06, without phonons or spin–orbit coupling, but for the values that name the coupling", "program": "dft", "known_error": "In our tests on 27 semiconductors to which it gave under 1 eV, HSE06 missed the measured gap by 0.2 eV on average."}, "notes": ["The change that spin–orbit coupling makes to the gap is from HSE06 made self-consistent with it.", "In our tests on 16 gaps under 4 eV, HSE06 with the coupling was 0.2 eV narrower than measured on average, and it can be 1 eV narrower in an ionic crystal."], "caution": "Some of these results are doubtful; see the notes after them.", "structure": {"cell": {"a": 3.592, "c": 30.473}, "sites": [["Hf", "1a", 0, 0, 0], ["Ti", "2c", 0, 0, 0.203], ["Ti", "2c", 0, 0, 0.401], ["Se", "2d", "1/3", "2/3", 0.0534], ["Se", "2d", "1/3", "2/3", 0.2522], ["Se", "2d", "1/3", "2/3", 0.4503], ["Se", "2d", "1/3", "2/3", 0.6483], ["Se", "2d", "1/3", "2/3", 0.8464]], "relaxed_in": "r²SCAN+rVV10", "starting_structure": "a calculated one from the Materials Project"}, "values": {"band_gap_eV": 0.17, "gap_type": "indirect", "valence_top_at": "Γ", "conduction_bottom_at": "L", "least_direct_gap_eV": 0.63, "least_direct_gap_at": "Γ", "band_gap_with_spin_orbit_eV": 0.0}, "ground_state": {"method": "r²SCAN+rVV10", "program": "dft", "energy_above_hull_meV_per_atom": 12, "band_gap_eV": 0.0, "band_gap_with_spin_orbit_eV": 0.0, "magnetic_order": "none"}, "notes_on_the_results": {"notes": ["With the coupling, any gap is under 0.05 eV.", "The remaining notes are on the crystal's structure and ground state.", "The ground state's bands, in r²SCAN+rVV10, touch or overlap only slightly, and that functional can close a real gap.", "Spin–orbit coupling takes the ground state's density of states at the Fermi level from 0.12 to 0.14 per eV per atom."]}, "run_times": {"this_property": ["HSE06 single point with band energies, 6 runs (15 atoms): from 32 s (27 k-points, bands at 3 k-points) to 62 s (64 k-points, bands at 5 k-points) on 16 vCPUs (AMD EPYC), summing to 4.8 min.", "HSE06 single point, 2 runs (15 atoms): 15 s (27 k-points) and 26 s (64 k-points) on 16 vCPUs (AMD EPYC).", "HSE06+SOC single point with band energies (15 atoms, 27 k-points, bands at 1 k-point): 3.7 min on 16 vCPUs (AMD EPYC).", "Together these used 2.5 vCPU-hours."]}}